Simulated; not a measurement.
{"formula": "ScVZn4", "space_group": "F-43m", "property": "magnetocrystalline anisotropy and orbital moments", "method": {"name": "r²SCAN with spin–orbit coupling, by second variation with a local stand-in for r²SCAN's exchange–correlation kernel in the spins' response", "program": "dft", "known_error": "We haven't tested its orbital moments against measurements."}, "notes": ["Orbital moments are means over a site's atoms, within atomic spheres, in second variation, and positive where parallel to the atom's spin.", "The finest k-mesh has 432 points, with 62 empty bands and a smearing of 0.1 eV.", "The remaining notes are on the crystal's structure and ground state.", "r²SCAN can give a metal moments that are too large, or that the real one lacks, and can choose the wrong order."], "structure": {"cell": {"a": 7.162}, "sites": [["Sc", "4a", 0, 0, 0], ["V", "4c", 0.25, 0.25, 0.25], ["Zn", "16e", 0.6246, 0.6246, 0.6246]], "relaxed_in": "r²SCAN", "starting_structure": "a calculated one from the Alexandria database"}, "values": {"anisotropy_constant_MJ_per_m3": null, "spin_magnetisation_T": 0.41, "orbital_moments_μB": {"spins along a": {"Sc": -0.003, "V": -0.029}}}, "ground_state": {"method": "r²SCAN", "program": "dft", "energy_above_hull_meV_per_atom": 0, "magnetic_order": "ferromagnetic"}, "notes_on_the_results": {"notes": ["Spin–orbit coupling is added to the collinear state by second variation. In r²SCAN the spin moments within atomic spheres are Sc 0.17, V 2.62 μB.", "The crystal and its order are cubic, so to second order in the coupling no direction is favoured. The fourth-order constant that is left isn't calculated. In a metal it is usually some hundredths of a MJ/m³, but can be much more where an atom has a large orbital moment."]}, "run_times": {"this_property": ["r²SCAN single point with force-theorem magnetic anisotropy (6 atoms, 432 k-points, spin-polarised): 15 s on 4 vCPUs (AMD EPYC)."]}}